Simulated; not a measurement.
{"film": "amorphous In–Ga–Zn oxide (In:Ga:Zn = 2:2:1)", "defect": "one added H", "series": "Added H atoms in amorphous In–Ga–Zn oxide (In:Ga:Zn = 2:2:1), from site to site", "method": "Plane-wave PAW DFT in our DFT code, at the one k-point (¼, ¼, ¼) and at the film's own fixed lattice. r²SCAN found the structures, with the middle of a smooth cutoff at 330 eV in the searches and then at 540 eV. HSE06, DD-PBE0 and HISS are single points at those structures, at 510 eV. DD-PBE0 has 1/ε∞ = 0.278 of exact exchange, by the film's calculated ε∞, and HISS is a double range-separated hybrid. An even number of electrons was relaxed without spin, and then tested for a lower magnetic state in r²SCAN, but in the hybrids only at saddles with a narrow gap. \"HSE06, relaxed\" is no single point, but has each structure converged again in HSE06. At each charge DFT relaxed starting structures about the site, and for a full shell that stayed there a learned potential proposed more. The lowest form at the site was taken, which needn't be the lowest in the cell. Where hops were searched, it then settled, step by step, into any lower minimum that it reaches with its electrons kept, either over less than 0.2 eV or, if that minimum is no hop away, by a way no higher than its lowest hop. Values are for the settled form unless they say otherwise. H was searched throughout one sphere, of radius 3.5 Å about an O, so its forms lie at different places. At +1 it's a hydroxyl. At −1 it was searched as H⁻ on metal, and separately as a hydroxyl beside two electrons that metals trap within 4.2 Å of the H, and a level takes the lower of those in each method unless it says otherwise. That second search mostly began by drawing two metals together as the O between them made way. It had no learned potential, hops or settling, so how fast its form arises is unknown, and charge 0 wasn't started from it. A formation energy has the Fermi level at the conduction edge, counts O from ½O₂ and H from ½H₂ at rest, and has Kumagai and Oba's correction for a charge's images. A level (q/q′) is the Fermi level at which those charges tie. Levels are counted from the same method's conduction edge in the perfect cell, with its atoms at rest, so a negative one is in the gap and a positive one in the band. That edge is at Γ, from a 2×2×2 mesh. Electrons that spread over more than a quarter of the atoms are the band's, and give no value. Atoms' shares and charges, lengths and harmonic wavenumbers are r²SCAN's. A free energy adds the ideal gas and three modes for each atom that comes or goes, and no other change in the film's vibrations or edges. To see whether the glass itself had relaxed, each full shell's form was undone, with any missing O put back in the best of up to 25 holes. A form one hop away wasn't, and may include such a gain. It's the end of one of the lowest few hops, and others may end lower. In, Ga and Zn count as bonded to O within 2.65, 2.35 and 2.5 Å, and to H within 2.45, 2.2 and 2.25. A bond to O is broken or made if it passes that by 0.15 Å on both sides. Coordinates are in Å from the O, the vacant site, the H or the middle of two H.", "film's_making": "The film is modelled by 8 cubic, periodic and stoichiometric cells of 168 atoms, with no surface and no hydrogen of their own. A learned potential cooled each from a melt, at 10 K/ps from 1,900 to 700 K, at no pressure. r²SCAN relaxed the cells to zero pressure, though a cube keeps a shear stress of about 1 GPa, and aged them: it put a vacancy (neutral, and +2) or a proton at each O, or a hydride beside each metal atom, relaxed, undid that and relaxed again, and kept any form that was over 0.04 eV lower with no O–O or metal–metal bond. A wider search can still find lower ones. A sputtered or ALD film isn't made so, and its structure may differ.", "known_errors": "At 34 sites r²SCAN's search was repeated with twice the effort and another seed. Of their 60 forms, 49 kept their energy within 0.05 eV. Seven came out lower, by up to 0.4 eV (about 30% of r²SCAN's gap), and four higher, by up to 0.75. Forms in five compositions were relaxed again in cells eight times as large, in r²SCAN at the lower cutoff and with no new search. Some bare vacancies then gave their electrons to the band, and fell by 0.4 to 1.5 eV (30% of r²SCAN's gap or more), so the small cell can hold forms that a film wouldn't. They were all three neutral ones whose filled level lay within 0.3 eV of the conduction edge, three of 13 from there to 0.7, and seven of nine at +1 within 0.6, but none of 13 deeper forms. With electrons kept at the defect, 39 levels moved by 0.05 eV (root mean square; 4% of that gap), and 81 formation energies by 0.06, but 20 others, in which more than five atoms move over 0.5 Å, by 0.18 (15%). At the same structures, 16 r²SCAN levels differed in VASP by 0.04 eV, and 40 formation energies by 0.07 (root mean squares; 3 and 5% of the gap). From each method's conduction edge, 29 levels lay on average 0.57 eV higher in r²SCAN than in the RPA with G₀W₀'s edge, and 0.40 higher in HSE06 (19 and 14% of G₀W₀'s gap). DD-PBE0's and HISS's differed from the RPA's by 2 and 5% of it (root mean squares), though their gaps are 17% wider. Those tests were made before the hydroxyl was searched at −1. With about twice the starts its energy stayed within 0.05 eV at 17 of 24 sites, fell at six, by up to 0.3 eV (about 25% of r²SCAN's gap), and rose at one, by 0.4. A site then also starts from the whole cell's other minima, which lowered about one in eight, by a median of 0.3 eV and up to 1.2. Others may be missed by as much. In cells eight times as large, 20 forms with two electrons trapped beside one H were relaxed again too. Five of the nine whose filled level lay over r²SCAN's conduction edge or within 0.3 eV of it gave them to the band, but none of 11 deeper ones. With their electrons kept, their levels moved by 0.05 eV (root mean square; 3% of r²SCAN's gap). With the hydroxyl, 13 r²SCAN levels differed in VASP by 0.02 eV (2% of the gap), and 11 lay on average 0.57 eV over the RPA's, HSE06's 0.36 over, DD-PBE0's 0.04 under and HISS's 0.06 over (19, 12, 1 and 2% of G₀W₀'s gap). The correction for images puts its whole charge at the H, which by a model of two point charges lowers its level by about 0.02 eV.", "lab_check": "We found no measured thermodynamic level or formation energy of this defect in an amorphous film, so those and their trends with composition are unchecked. r²SCAN and HSE06 make H a shallow donor in crystalline ZnO, In₂O₃ and β-Ga₂O₃, as H or muonium is observed to be, while DD-PBE0 and HISS put its (+1/−1) level 0.3 eV under β-Ga₂O₃'s conduction edge. In dense amorphous InGaZnO₄ each method makes the lowest H⁺ stabler than the lowest H⁻ up to the conduction edge, in all eight cells, and in HSE06 no neutral atom was stable at any of 58 sites, as measured carriers and muons imply. A hydroxyl beside two trapped electrons, which was searched after that check, is stabler than the cell's lowest H⁺ at the edge in one of them in DD-PBE0 and HISS, and in none in r²SCAN or HSE06. With no bar set, H⁻'s filled level there (at the 50 or so sites where it stood out from the valence band) was on average 27% shallower in HSE06 than a measured state that grows with H but may be OH's, and 3 to 6% deeper in HISS and DD-PBE0. Five of hydrogen's harmonic wavenumbers in crystalline ZnO and In₂O₃ were 5.3% from measured ones in r²SCAN (root mean square, with the stretches' anharmonicity taken out), which just misses our bar of 5%. HSE06's gap of amorphous InGaZnO₄ is 21% under measured ones, and DD-PBE0's and HISS's are 8 to 9% over.", "cell": {"atoms": "In28 Ga28 Zn14 O98", "side_Å": 12.84, "film's_density_g/cm³": 5.88}, "site": "cell 3, site 73, an O that was chosen at random, apart from its cell's others", "cell's_gap_eV": {"r²SCAN": 1.36, "HSE06": 2.49, "DD-PBE0": 3.46, "HISS": 3.41, "HSE06, relaxed": 2.51}, "calculated_static_permittivity_in_the_correction": 12.5, "charges": [{"charge": "+1", "starting_structures": "56, of which 16 went to another place or bonding", "hydrogen_is": "a hydroxyl", "hydrogen": [{"nearest_O_Å": 0.988, "next_O_Å": 1.71, "between_those_O_Å": 2.51, "nearest_O's_metals": "In at 2.17 Å (6 O), In at 2.24 Å (6 O), In at 2.28 Å (6 O)", "Bader_charge_e": 0.6}], "from_the_chosen_site_Å": 3.1, "film's_change": {"furthest_move": "In by 1.61 Å", "move_over_0.5_Å": "1 In, 4 O and 1 Zn", "bonds_broken": "2 In–O and 1 Zn–O", "bonds_made": "1 In–O"}, "atoms_within_3.5_Å_xyz": "H 0.00 0.00 0.00; O -0.32 -0.68 -0.64; O -0.72 1.14 1.04; In -2.22 -0.32 0.49; Ga -0.69 2.50 -0.22; In 1.06 -2.35 -0.50; O 1.00 -1.80 1.68; In 0.27 0.06 -2.72; O -0.68 1.87 -1.96; Ga 2.43 -0.51 1.54; O 2.87 -1.37 -0.12; O 2.17 1.39 -2.00; O 1.40 -1.71 -2.53; O 1.67 0.66 2.94; In -0.41 1.19 3.26; O 3.22 1.07 0.84", "H's_wavenumbers_cm⁻¹": [3266, 1080, 964], "formation_energy_eV": {"r²SCAN": -0.86, "HSE06": -0.66, "DD-PBE0": -0.26, "HISS": -0.34, "HSE06, relaxed": -0.63}, "of_which_the_images'_correction_in_r²SCAN_eV": 0.08}, {"charge": "0", "searched_without": "any start from the hydroxyl beside trapped electrons, which with one electron may be a form too, and the lowest", "starting_structures": "2, of which 2 gave electrons to the conduction band", "no_form": "r²SCAN found none here, and the hybrids weren't tried."}, {"charge": "−1", "searched_as": "H⁻ on metal", "starting_structures": "45, of which 6 went to another place or bonding and 11 gave electrons to the conduction band", "hydrogen_is": "H on metal", "hydrogen": [{"nearest_O_Å": 2.459, "its_metals": "In at 1.92 Å (6 O), In at 1.98 Å (5 O)", "Bader_charge_e": -0.44}], "from_the_chosen_site_Å": 2.4, "film's_change": {"furthest_move": "O by 0.40 Å"}, "atoms_within_3.5_Å_xyz": "H 0.00 0.00 0.00; In -0.67 0.18 -1.79; In -0.10 -1.96 0.24; O -2.07 -1.31 -0.25; O 1.92 -1.48 0.64; O 1.30 1.66 -1.36; O 0.35 -1.77 -2.02; O -1.68 1.11 1.83; Ga 1.53 -0.49 2.27; O -1.65 1.94 -1.15; O 0.04 -1.69 2.48; Ga -1.56 2.50 0.62; O 2.38 1.04 1.53; In 1.90 2.74 0.30; Zn 3.37 0.03 0.16; In -3.12 -0.35 1.28", "H's_wavenumbers_cm⁻¹": [1186, 1143, 803], "highest_filled_Kohn–Sham_level_with_over_8%_on_H,_where_near_or_over_the_valence_edge_eV": {"r²SCAN": -0.95, "HSE06": -1.76, "DD-PBE0": -2.68, "HISS": -2.52, "HSE06, relaxed": -1.81}, "formation_energy_eV": {"r²SCAN": 1.68, "HSE06": 1.49, "DD-PBE0": 1.06, "HISS": 1.06, "HSE06, relaxed": 1.47}, "of_which_the_images'_correction_in_r²SCAN_eV": 0.11, "to_add_for_a_free_energy_eV": {"for its H, against 0.05 bar of H₂": {"100 °C": 0.31, "250 °C": 0.43}}}, {"charge": "−1", "searched_as": "a hydroxyl beside two trapped electrons", "starting_structures": "97, of which 64 gave electrons to the conduction band and 7 went to another place or bonding", "hydrogen_is": "a hydroxyl", "hydrogen": [{"nearest_O_Å": 0.986, "next_O_Å": 1.67, "between_those_O_Å": 2.65, "nearest_O's_metals": "In at 2.23 Å (6 O), In at 2.25 Å (6 O)", "Bader_charge_e": 0.59}], "trapped_electrons": {"of_the_highest_filled_level": "Ga with 3 O has 24% (and gains 0.70 e), In with 5 O has 16% (and gains 0.44 e)", "closest_of_those_metals": "Ga–In at 2.61 Å, against 3.18 in the perfect film"}, "from_the_chosen_site_Å": 3.01, "film's_change": {"furthest_move": "O by 2.10 Å", "move_over_0.5_Å": "1 O", "bonds_broken": "1 In–O, 1 Ga–O and 1 Zn–O", "bonds_made": "1 In–O"}, "atoms_within_3.5_Å_xyz": "H 0.00 0.00 0.00; O 0.67 -0.30 -0.67; O -1.20 0.60 0.99; Ga -1.08 2.01 -0.23; O -1.56 -1.79 -1.07; In 0.44 -2.51 -0.53; In -0.49 -0.49 -2.58; O -1.17 1.41 -1.99; Ga 2.05 -0.99 1.46; O 0.54 -2.21 1.68; In -2.68 -0.87 0.47; O 0.52 2.93 -0.17; O 2.99 0.52 0.74; O 1.30 0.22 2.87; O 2.48 -2.07 -0.10; In 2.44 2.09 -0.75; In -0.81 0.75 3.20", "H's_wavenumbers_cm⁻¹": [3238, 1126, 968], "trapped_electrons'_Kohn–Sham_level_eV": {"r²SCAN": -0.62, "HSE06": -1.27, "DD-PBE0": -2.15, "HISS": -1.89}, "formation_energy_eV": {"r²SCAN": 1.05, "HSE06": 0.8, "DD-PBE0": 0.38, "HISS": 0.43}, "of_which_the_images'_correction_in_r²SCAN_eV": 0.08, "relaxed_at_+1,_in_r²SCAN_at_the_lower_cutoff": {"over_the_form_given_at_+1_eV": 0.93, "film's_furthest_atom_from_its_first_place_Å": 1.19}}], "level_(+1/−1)_from_the_conduction_edge_eV": {"r²SCAN": 0.96, "HSE06": 0.73, "DD-PBE0": 0.32, "HISS": 0.38}, "that_level_with_each_form_at_−1_eV": {"searched as H⁻ on metal": {"r²SCAN": 1.27, "HSE06": 1.08, "DD-PBE0": 0.66, "HISS": 0.7, "HSE06, relaxed": 1.05}, "searched as a hydroxyl beside two trapped electrons": {"r²SCAN": 0.96, "HSE06": 0.73, "DD-PBE0": 0.32, "HISS": 0.38}}, "stable_charge_at_the_conduction_edge,_before_any_hop": {"r²SCAN": "+1", "HSE06": "+1", "DD-PBE0": "+1", "HISS": "+1"}, "those_methods_agree_on_it": true, "notes": ["In the second form at −1, relaxing in HSE06 led to another structure, with a move of 0.6 Å, so that has no value."], "note_on_the_runs": "A run of rough relaxations has up to four, with the time of all and the steps of the longest.", "run_times": ["rough r²SCAN relaxations of a search, in our DFT code, 33 runs (168 to 169 atoms): 45 to 513 s each on 8 vCPUs (AMD EPYC).", "relaxations with a learned potential, and not DFT, 2 runs (169 atoms): 7 s each on one shared H100.", "r²SCAN relaxation and single point, in our DFT code, 5 runs (168 to 169 atoms): 226 to 281 s each on 8 vCPUs (AMD EPYC, Intel Xeon).", "single points in HSE06, DD-PBE0, HISS, with the search for lower states, in our DFT code, 3 runs (168 to 169 atoms): 40 to 47 s each on one H200.", "HSE06 relaxation and single point, in our DFT code, 2 runs (168 to 169 atoms): 22 to 24 s each on one H200.", "r²SCAN force constants by finite differences, in our DFT code, 3 runs (169 atoms): 250 to 547 s each on 8 vCPUs (AMD EPYC, Intel Xeon).", "HSE06 relaxation and single point, in our DFT code, 2 runs (169 atoms): 25 to 38 s each on one H100.", "the molecule H₂ in each method, in our DFT code (2 atoms): 50 s on one H200.", "rough r²SCAN relaxations of a search, in our DFT code, 27 runs (168 to 169 atoms): 276 to 1,675 s each on 4 vCPUs (AMD EPYC, Intel Xeon).", "single points in HSE06, DD-PBE0, HISS, with the search for lower states, in our DFT code (169 atoms): 58 s on one H100.", "single points in r²SCAN, HSE06, DD-PBE0, HISS, with the search for lower states, in our DFT code (168 atoms): 126 s on one H200.", "single points in HSE06, with the search for lower states, in our DFT code (168 atoms): 35 s on one H200."]}